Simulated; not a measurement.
{"material": "amorphous Ca₀.₇Be₀.₃O₁ on GaN", "family": "amorphous insulators on GaN and silicon carbide", "design": {"channel": "GaN", "host": "Ca", "guest": "Be", "share": 0.3, "nitrogen": 0}, "what": "one cell of amorphous Ca₀.₇Be₀.₃O₁", "formula": "Be18Ca42O60", "method": "Quenched from the melt with the learned potential PET-MAD, which also gave the vibrations, and relaxed with its cell in r²SCAN (our DFT code). The gap with vibrations is from one snapshot, so its difference from the gap at rest is noisy. A gap is at Γ. It passes over one filled level for every 20 anions, and up to as many empty ones that are spread over fewer than ten atoms. The optical permittivity is from r²SCAN in VASP.", "check_against_measurements": {"summary": "Barriers for holes were compared with 18 photoemission values from three groups, mostly of simple oxides on GaN. A change of insulator within one group's values was 0.63 eV off, against 1.03 eV for predicting no change, but among the metal oxides alone it was hardly better than predicting no change. Barriers for electrons failed the same check (1.6 eV off, no better than no change), and oxynitrides, the interface's own dipole and the other properties are unchecked.", "properties": {"barrier for holes": {"bar": "missed, with an error in a change of 0.63 eV, where 0.5 was allowed and predicting no change gives 1.03", "least_change_taken_as_resolved": "0.65 eV"}}, "failed": {"barrier for electrons": "an error in a change of 1.63 eV, against a bar of 0.50 and 1.60 for predicting no change"}}, "known_limit": "Against 12 measured cases on GaN and SiC, ten of this method's conduction edges were within about 0.8 eV, as often high as low. MgO's was about 3 eV too low, and that of an oxide of Al and Ti 1.5 eV too high. So a change in the barrier for electrons between insulators was no better than predicting none.", "caveats": ["By our own rule, a cell is partly crystallised if its cations' strongest Bragg peak is over half a perfect crystal's. Glassy ones have 0.15 to 0.4 of it, and some lie between.", "The hybrid's gaps of these glasses can miss those of real films by about 2 eV either way. Silica's is 9.9 eV against a measured 8.9 (Afanas'ev and Stesmans, 2000), and MgO's barriers on GaN are 2.3 eV for holes and 0.1 for electrons, against a measured 1.2 and 2.8 (Supardan and colleagues, 2019)."], "quench_ps": 13.8, "partly_crystallised": false, "density_g_cm3": 2.764, "optical_permittivity_zz": 3.098, "gap_ev": {"r2scan": 3.443, "hse06": 4.397, "dielectric_dependent_pbe0": 5.761, "dielectric_dependent_pbe0_with_vibrations": 5.46}, "cations": {"Be": {"anions_around": 3.167, "median_bond_angstrom": 1.569}, "Ca": {"anions_around": 5.429, "median_bond_angstrom": 2.351}}, "largest_force_left_ev_angstrom": 0.036, "structure_from_learned_potential": {"lattice_angstrom": [[11.905, 0.0, 0.0], [0.0, 11.905, 0.0], [0.0, 0.0, 11.905]], "sites_fractional": [["O", 0.3726, 0.5221, 0.5792], ["O", 0.9148, 0.6217, 0.7258], ["Ca", 0.5407, 0.4727, 0.6235], ["O", 0.6597, 0.5498, 0.9996], ["O", 0.4691, 0.2856, 0.6355], ["Ca", 0.7768, 0.5774, 0.5975], ["Be", 0.3682, 0.26, 0.7226], ["O", 0.0763, 0.5222, 0.1147], ["Ca", 0.44, 0.166, 0.0126], ["Ca", 0.7657, 0.532, 0.844], ["O", 0.8651, 0.8235, 0.2468], ["O", 0.384, 0.1857, 0.4603], ["Ca", 0.4553, 0.0171, 0.7054], ["O", 0.1799, 0.2814, 0.2308], ["Be", 0.665, 0.1051, 0.0458], ["Ca", 0.3307, 0.6315, 0.4375], ["Be", 0.6838, 0.597, 0.1206], ["O", 0.2501, 0.3083, 0.7049], ["Ca", 0.2955, 0.3652, 0.5149], ["Ca", 0.961, 0.0605, 0.9959], ["Be", 0.8344, 0.3216, 0.2979], ["Ca", 0.8105, 0.7731, 0.0796], ["Be", 0.9759, 0.5114, 0.6875], ["Ca", 0.9576, 0.0124, 0.7078], ["Be", 0.1038, 0.6106, 0.3939], ["O", 0.2144, 0.401, 0.9182], ["O", 0.5654, 0.0185, 0.0522], ["O", 0.4417, 0.4254, 0.9383], ["Be", 0.5547, 0.6529, 0.225], ["O", 0.7777, 0.0913, 0.1096], ["Ca", 0.2274, 0.082, 0.5258], ["O", 0.3903, 0.7366, 0.9811], ["O", 0.0463, 0.9396, 0.5564], ["Ca", 0.1152, 0.29, 0.0441], ["O", 0.7364, 0.7219, 0.4778], ["Be", 0.4948, 0.2212, 0.5196], ["Ca", 0.8938, 0.8159, 0.5121], ["O", 0.9247, 0.2511, 0.0571], ["O", 0.8104, 0.6039, 0.1622], ["O", 0.6263, 0.7302, 0.155], ["Ca", 0.6993, 0.9768, 0.8361], ["Ca", 0.5857, 0.2609, 0.8022], ["Ca", 0.5112, 0.6011, 0.8899], ["Ca", 0.882, 0.7816, 0.816], ["O", 0.6763, 0.4634, 0.4856], ["Ca", 0.3622, 0.2497, 0.2744], ["O", 0.4556, 0.3164, 0.1272], ["O", 0.5898, 0.5257, 0.2164], ["O", 0.2644, 0.0129, 0.6963], ["O", 0.802, 0.8942, 0.6749], ["Ca", 0.4405, 0.004, 0.3938], ["O", 0.3655, 0.5203, 0.134], ["Ca", 0.6994, 0.0366, 0.5481], ["Be", 0.788, 0.1459, 0.7289], ["Ca", 0.8882, 0.2973, 0.8687], ["O", 0.5838, 0.9862, 0.2744], ["O", 0.1828, 0.7449, 0.8684], ["O", 0.258, 0.9743, 0.3744], ["Ca", 0.2114, 0.1236, 0.8399], ["O", 0.818, 0.9745, 0.3967], ["Ca", 0.3201, 0.7044, 0.1527], ["Be", 0.4096, 0.4196, 0.0658], ["O", 0.7367, 0.8189, 0.9228], ["Ca", 0.8177, 0.5876, 0.3509], ["O", 0.1468, 0.1031, 0.0248], ["O", 0.1844, 0.6758, 0.2943], ["O", 0.7478, 0.2951, 0.1995], ["O", 0.9126, 0.4672, 0.9284], ["O", 0.0341, 0.9083, 0.8426], ["O", 0.869, 0.1606, 0.6257], ["Ca", 0.1858, 0.062, 0.2137], ["O", 0.1596, 0.4954, 0.4228], ["O", 0.401, 0.1803, 0.8222], ["O", 0.109, 0.2186, 0.493], ["Ca", 0.0369, 0.2963, 0.6419], ["Be", 0.0799, 0.8103, 0.9173], ["Ca", 0.1728, 0.8543, 0.6932], ["O", 0.8474, 0.1055, 0.8397], ["Be", 0.1602, 0.3588, 0.8027], ["O", 0.7307, 0.3643, 0.7532], ["O", 0.0706, 0.2528, 0.8253], ["O", 0.5403, 0.9398, 0.5444], ["O", 0.0894, 0.4669, 0.7384], ["Ca", 0.6169, 0.7942, 0.6487], ["Ca", 0.0136, 0.6892, 0.1923], ["Be", 0.4422, 0.5206, 0.2469], ["O", 0.8583, 0.2311, 0.3831], ["Ca", 0.9689, 0.0911, 0.4462], ["Be", 0.9057, 0.9319, 0.2972], ["Be", 0.2993, 0.6973, 0.8983], ["Be", 0.5124, 0.022, 0.1745], ["O", 0.2139, 0.7305, 0.5548], ["O", 0.9906, 0.6725, 0.4013], ["O", 0.4051, 0.4339, 0.3407], ["Ca", 0.2292, 0.5836, 0.6753], ["Be", 0.8186, 0.2142, 0.1155], ["Ca", 0.072, 0.5601, 0.9248], ["O", 0.9973, 0.7521, 0.9993], ["Ca", 0.047, 0.3441, 0.3727], ["O", 0.3246, 0.5824, 0.8391], ["O", 0.6619, 0.1174, 0.7122], ["Ca", 0.7191, 0.1184, 0.3016], ["Ca", 0.9024, 0.45, 0.111], ["O", 0.3964, 0.0781, 0.1875], ["Be", 0.3235, 0.4643, 0.8948], ["Ca", 0.6236, 0.3767, 0.0684], ["O", 0.9182, 0.4375, 0.5963], ["O", 0.5375, 0.8859, 0.8004], ["Ca", 0.138, 0.8413, 0.4109], ["Ca", 0.6872, 0.8363, 0.3272], ["O", 0.4444, 0.6627, 0.2855], ["O", 0.0213, 0.986, 0.2882], ["Ca", 0.7742, 0.3136, 0.5548], ["Ca", 0.5924, 0.3825, 0.3482], ["Ca", 0.2102, 0.4743, 0.2322], ["O", 0.899, 0.4287, 0.3003], ["O", 0.6261, 0.6111, 0.724], ["Ca", 0.5511, 0.8392, 0.985], ["O", 0.6093, 0.2085, 0.4562], ["O", 0.634, 0.2106, 0.979]]}, "structure_after_r2scan": {"lattice_angstrom": [[11.812, 0.191, 0.201], [0.191, 11.864, -0.054], [0.201, -0.054, 12.033]], "sites_fractional": [["O", 0.3576, 0.518, 0.5598], ["O", 0.9199, 0.6309, 0.7155], ["Ca", 0.4983, 0.4875, 0.6619], ["O", 0.6895, 0.5196, 0.9978], ["O", 0.4793, 0.2828, 0.6451], ["Ca", 0.7626, 0.5694, 0.5976], ["Be", 0.3744, 0.2524, 0.7228], ["O", 0.0682, 0.5215, 0.112], ["Ca", 0.4305, 0.146, 0.0164], ["Ca", 0.7822, 0.5001, 0.8329], ["O", 0.8429, 0.8277, 0.266], ["O", 0.3757, 0.1981, 0.4668], ["Ca", 0.4755, 0.0296, 0.6954], ["O", 0.1925, 0.2674, 0.2126], ["Be", 0.6654, 0.0967, 0.0561], ["Ca", 0.3174, 0.6232, 0.4152], ["Be", 0.7122, 0.6214, 0.0772], ["O", 0.2547, 0.2941, 0.7], ["Ca", 0.26, 0.3675, 0.5125], ["Ca", 0.9947, 0.0386, 0.9901], ["Be", 0.8211, 0.3341, 0.3001], ["Ca", 0.7295, 0.8677, 0.1289], ["Be", 0.9797, 0.5161, 0.6791], ["Ca", 0.9577, 0.0077, 0.7115], ["Be", 0.0972, 0.6236, 0.3753], ["O", 0.2244, 0.4057, 0.9024], ["O", 0.5725, 0.0015, 0.0591], ["O", 0.4536, 0.4126, 0.925], ["Be", 0.544, 0.6369, 0.1959], ["O", 0.7752, 0.0752, 0.1206], ["Ca", 0.2188, 0.1026, 0.5285], ["O", 0.3846, 0.7286, 0.9619], ["O", 0.0482, 0.9459, 0.5554], ["Ca", 0.1283, 0.2809, 0.0367], ["O", 0.7463, 0.7246, 0.5019], ["Be", 0.4861, 0.2347, 0.5213], ["Ca", 0.925, 0.775, 0.5619], ["O", 0.9467, 0.2165, 0.0694], ["O", 0.823, 0.6375, 0.1353], ["O", 0.6059, 0.7057, 0.1068], ["Ca", 0.7074, 0.9904, 0.8516], ["Ca", 0.5818, 0.2636, 0.8197], ["Ca", 0.5263, 0.588, 0.9207], ["Ca", 0.8898, 0.774, 0.8505], ["O", 0.6394, 0.4597, 0.5354], ["Ca", 0.3665, 0.2514, 0.2737], ["O", 0.4453, 0.303, 0.1131], ["O", 0.5692, 0.5078, 0.2156], ["O", 0.2867, 0.0175, 0.6763], ["O", 0.8117, 0.885, 0.698], ["Ca", 0.4365, 0.0126, 0.3965], ["O", 0.3574, 0.5104, 0.1133], ["Ca", 0.7327, 0.0213, 0.579], ["Be", 0.7884, 0.174, 0.7425], ["Ca", 0.8995, 0.2748, 0.9014], ["O", 0.5903, 0.9713, 0.2745], ["O", 0.2067, 0.7349, 0.8175], ["O", 0.253, 0.9926, 0.3792], ["Ca", 0.2222, 0.1138, 0.8286], ["O", 0.8138, 0.996, 0.4053], ["Ca", 0.3019, 0.693, 0.1314], ["Be", 0.4044, 0.4047, 0.0496], ["O", 0.7456, 0.8366, 0.9496], ["Ca", 0.8217, 0.6413, 0.3308], ["O", 0.1777, 0.0916, 0.0165], ["O", 0.1714, 0.6838, 0.279], ["O", 0.7641, 0.2861, 0.1942], ["O", 0.9264, 0.4542, 0.929], ["O", 0.0614, 0.9135, 0.8353], ["O", 0.8676, 0.1551, 0.6245], ["Ca", 0.1875, 0.0709, 0.2146], ["O", 0.1447, 0.5053, 0.4104], ["O", 0.4053, 0.1751, 0.825], ["O", 0.0925, 0.2464, 0.5005], ["Ca", 0.0059, 0.2882, 0.6621], ["Be", 0.1136, 0.8046, 0.887], ["Ca", 0.1908, 0.865, 0.6683], ["O", 0.8588, 0.1029, 0.8439], ["Be", 0.1676, 0.3525, 0.7923], ["O", 0.7668, 0.3121, 0.7685], ["O", 0.08, 0.2499, 0.8317], ["O", 0.567, 0.9387, 0.537], ["O", 0.0924, 0.4629, 0.7232], ["Ca", 0.6342, 0.7898, 0.6709], ["Ca", 0.0017, 0.7056, 0.1575], ["Be", 0.4289, 0.5129, 0.2284], ["O", 0.845, 0.2528, 0.3943], ["Ca", 0.9664, 0.1069, 0.4439], ["Be", 0.8963, 0.9335, 0.3123], ["Be", 0.3177, 0.6861, 0.8647], ["Be", 0.5165, 0.0099, 0.1803], ["O", 0.2067, 0.7333, 0.5368], ["O", 0.9841, 0.6798, 0.4068], ["O", 0.3783, 0.4397, 0.3259], ["Ca", 0.2225, 0.5965, 0.6677], ["Be", 0.8349, 0.1911, 0.1265], ["Ca", 0.081, 0.5484, 0.9247], ["O", 0.0443, 0.7469, 0.9784], ["Ca", 0.9902, 0.3983, 0.4276], ["O", 0.3581, 0.5692, 0.8097], ["O", 0.6641, 0.1211, 0.7214], ["Ca", 0.7095, 0.1308, 0.3156], ["Ca", 0.8913, 0.46, 0.1127], ["O", 0.4033, 0.0724, 0.1986], ["Be", 0.3386, 0.4578, 0.8755], ["Ca", 0.6241, 0.3645, 0.0877], ["O", 0.9099, 0.4412, 0.5985], ["O", 0.5487, 0.8986, 0.7984], ["Ca", 0.1324, 0.8545, 0.3982], ["Ca", 0.6779, 0.8605, 0.3948], ["O", 0.4306, 0.6615, 0.2585], ["O", 0.0154, 0.9799, 0.2872], ["Ca", 0.7401, 0.2992, 0.5609], ["Ca", 0.562, 0.4194, 0.3832], ["Ca", 0.1972, 0.4597, 0.2284], ["O", 0.8579, 0.4548, 0.3061], ["O", 0.6317, 0.6049, 0.7501], ["Ca", 0.5379, 0.8375, 0.9664], ["O", 0.5942, 0.2294, 0.4436], ["O", 0.6336, 0.1956, 0.9852]]}, "run_times": ["r²SCAN and HSE06 on the channel's crystal in our DFT code (4 atoms): 11 s on 16 vCPUs (Intel Xeon).", "melt, quench and vibrations of the glass with PET-MAD, 6 runs (120 atoms): 2,843 to 2,996 s each on 4 vCPUs (AMD EPYC).", "r²SCAN relaxation of the glass in our DFT code, 6 runs (120 atoms): 212 to 1,113 s each on 16 vCPUs (AMD EPYC, Intel Xeon).", "levels of the glass in our DFT code, once with HSE06 and twice with dielectric-dependent PBE0, 6 runs (120 atoms): 263 to 553 s each on 16 vCPUs (AMD EPYC, Intel Xeon).", "melt and quench of the insulator on the channel with PET-MAD, 10 runs (303 atoms): 1,235 to 3,299 s each on 16 vCPUs (AMD EPYC).", "r²SCAN relaxation of the stack in our DFT code, 10 runs (393 atoms): 587 to 1,064 s each on 16 vCPUs (AMD EPYC, Intel Xeon)."]}